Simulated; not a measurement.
{"material": "amorphous Zr₄₉Nb₄₀Hf₁₁ oxide", "family": "optical oxide films and glasses", "design": {"base": "Zr", "second": "Hf", "second_percent": 11, "third": "Nb", "third_percent": 40, "fourth": null, "fourth_percent": 0}, "nominal_atomic_percent": {"Hf": 3.44, "Nb": 12.5, "O": 68.75, "Zr": 15.31}, "method": "One cell of this glass, which learned potentials quenched from the melt and DFT then relaxed. One cell's values scatter about the glass's. Springs kept the hot anions from pairing. So fast a quench leaves more disorder than a real glass has, and the composition may really crystallise or unmix. VASP then calculated the cells in r²SCAN+rVV10 at one k-point, without spin. A cell counts as relaxed if no force is over 0.15 eV/Å. A learned potential proposes how the ions follow a strain or a field, and directions in which it slides are pinned. That can leave one cell's modulus a fifth too high. The moduli are Voigt's averages, an upper bound. Neighbours are counted within 1.32 times the cation's usual distance to its three nearest anions, and their means are over the cations. The mean bond length averages each kind of bond's median. The formation energy is from the elements' crystals and molecules, whose runs had their own cutoff and k-meshes, with no correction. The electrons' responses are plain r²SCAN's. The spectrum is of independent electrons on a finer mesh, with the empty bands raised by HSE06's shift. Tauc's line is fitted where α is 30,000 to 200,000 per cm, and no gap is given where it ends well below the cells' lowest transitions. The index is at 633 nm, from ε∞ in a finite field, with that spectrum's dispersion.", "check_against_measurements": {"summary": "Against measurements on dense films and bulk glasses of oxides and oxynitrides, this method's mean error, and its root-mean-square error in a change, were: density 1% low and 5% (45 cases); Young's modulus 18% low and 21% (29 cases); index 1% high and 3% (34 cases); dielectric constant κ 3% low and 37% (76 cases); Tauc gap 13% low and 23% (31 cases, and 1 with no value). Over amorphous materials of all sorts, they were 1% high and 2% for 50 bond lengths, and 1% high and 13% for 53 coordination numbers. No formation energy or thermal conductivity was compared.", "properties": {"density": {"bar": "met", "least_change_taken_as_resolved": "12%"}, "Young's modulus": {"bar": "missed, with an error in a change of 21% (23% among films), against a bar of 11% and 64% for predicting no change", "least_change_taken_as_resolved": "26%"}, "refractive index": {"bar": "missed, with an error in a change of 4.1% among films, against a bar of 3.5% and 19% for predicting no change", "least_change_taken_as_resolved": "7%"}, "dielectric constant κ": {"bar": "missed, with an error in a change of 37% (45% among films), against a bar of 15% and 90% for predicting no change", "least_change_taken_as_resolved": "57%"}, "Tauc gap": {"bar": "missed, with an error in a change of 23%, against a bar of 9% and 39% for predicting no change", "least_change_taken_as_resolved": "26%"}, "mean bond length": {"bar": "missed, with an error in a change of 2.7% among films, against a bar of 2% and 22% for predicting no change", "least_change_taken_as_resolved": "4%"}, "mean coordination number": {"bar": "missed, with an error in a change of 13% (15% among films), against a bar of 10% and 69% for predicting no change", "least_change_taken_as_resolved": "17%"}}}, "known_limit": "In the comparison with measurements, five of nine films with much La or Zr had a calculated κ of 1.6 to 1.8 times the measured one, though two of LaLuO₃ had a third too little. So a rise in κ that comes from adding either may not be real.", "atoms_in_the_cell": {"Hf": 3, "Nb": 12, "O": 66, "Zr": 15}, "density_g_per_cm3": 5.627, "youngs_modulus_gpa": 119.906, "mean_coordination": 6.3, "mean_bond_length_angstrom": 2.084, "formation_energy_ev_per_atom": -3.315, "static_dielectric_constant": 20.463, "refractive_index": 2.224, "tauc_gap_ev": 4.395, "bulk_modulus_gpa": 99.666, "shear_modulus_gpa": 46.136, "electronic_dielectric_constant": 4.737, "hse06_gap_between_levels_at_gamma_ev": 4.236, "failures": [], "structure_from_the_learned_potential": {"cubic_cell_side_angstrom": 10.675, "positions_angstrom": {"Hf": [[1.48, 2.671, 0.79], [1.095, 5.781, 5.835], [6.892, 3.382, 3.474]], "Nb": [[7.61, 5.118, 8.919], [8.177, 8.315, 10.67], [4.39, 4.765, 10.163], [4.684, 1.359, 1.657], [5.699, 8.556, 6.436], [9.908, 7.68, 3.7], [6.879, 6.084, 1.931], [9.337, 7.684, 6.874], [2.256, 10.198, 10.344], [1.569, 2.928, 7.698], [9.467, 0.029, 5.014], [6.909, 2.293, 6.662]], "O": [[3.728, 6.613, 9.934], [6.396, 1.877, 4.787], [3.029, 8.997, 6.068], [10.021, 6.153, 2.503], [1.069, 4.631, 1.519], [6.307, 8.075, 1.041], [7.148, 1.091, 8.248], [7.934, 1.851, 2.109], [0.461, 4.203, 7.076], [7.875, 7.498, 2.95], [4.868, 7.01, 5.859], [5.072, 1.541, 7.084], [2.937, 0.577, 8.663], [2.93, 5.85, 4.796], [1.012, 7.444, 4.427], [8.659, 1.217, 6.275], [0.84, 4.513, 4.2], [9.923, 9.702, 7.153], [7.931, 4.426, 1.755], [1.938, 2.511, 2.801], [5.126, 5.876, 1.229], [9.023, 8.76, 5.097], [1.33, 3.09, 9.506], [0.529, 7.381, 7.258], [2.048, 8.32, 0.344], [0.804, 0.392, 0.618], [2.523, 1.082, 5.669], [2.588, 6.068, 7.331], [10.323, 9.098, 2.686], [5.632, 10.532, 1.926], [3.351, 3.899, 0.774], [8.126, 9.726, 1.266], [8.837, 6.387, 8.19], [0.462, 1.325, 7.626], [2.952, 3.526, 6.341], [10.236, 2.59, 1.429], [3.686, 4.004, 8.651], [1.473, 9.285, 8.78], [9.9, 7.864, 0.305], [7.628, 6.376, 10.547], [8.915, 1.107, 10.338], [5.812, 5.643, 8.206], [5.736, 2.879, 1.822], [9.651, 6.403, 5.509], [4.089, 9.64, 10.534], [8.284, 9.325, 9.127], [2.66, 6.64, 2.208], [5.755, 1.389, 10.474], [6.172, 4.066, 10.125], [8.698, 3.572, 4.232], [4.805, 8.051, 3.045], [2.512, 9.51, 3.127], [7.376, 8.016, 6.873], [5.614, 3.768, 6.081], [8.629, 3.853, 9.811], [3.085, 1.235, 0.595], [10.432, 1.088, 3.624], [5.229, 9.356, 8.068], [0.898, 6.052, 9.875], [6.406, 5.339, 3.549], [5.984, 9.573, 4.934], [0.675, 10.147, 5.147], [8.214, 10.563, 3.644], [3.968, 1.118, 3.455], [4.269, 3.708, 3.817], [7.742, 3.746, 7.418]], "Zr": [[9.065, 0.459, 8.426], [0.827, 6.66, 1.055], [4.38, 5.176, 6.802], [4.152, 7.786, 1.069], [1.967, 7.227, 8.838], [5.006, 0.477, 8.853], [3.132, 7.948, 4.285], [9.461, 0.561, 1.774], [1.881, 0.588, 3.762], [6.669, 9.219, 2.958], [7.479, 2.606, 0.286], [4.224, 2.27, 5.222], [2.655, 4.609, 3.093], [10.013, 4.038, 2.853], [1.65, 10.249, 6.919]]}}, "structure_relaxed_by_dft": {"cubic_cell_side_angstrom": 10.634, "positions_angstrom": {"Hf": [[1.503, 2.614, 0.62], [1.118, 5.674, 5.756], [6.711, 3.485, 3.617]], "Nb": [[7.675, 5.135, 8.941], [8.138, 8.309, 0.051], [4.436, 4.728, 10.242], [4.267, 1.77, 2.069], [5.747, 8.519, 6.361], [9.823, 7.673, 3.713], [6.838, 6.166, 2.014], [9.336, 7.647, 6.881], [2.316, 10.139, 10.293], [1.501, 2.754, 7.461], [9.374, 0.097, 4.853], [6.904, 2.201, 6.617]], "O": [[3.736, 6.53, 9.875], [6.332, 1.783, 4.788], [2.945, 9.106, 5.867], [9.98, 6.112, 2.533], [1.083, 4.537, 1.5], [6.228, 8.135, 1.013], [7.085, 0.752, 7.963], [8.074, 1.976, 2.154], [0.395, 4.068, 6.902], [7.825, 7.598, 2.91], [4.762, 7.053, 5.777], [5.033, 1.68, 7.173], [2.894, 0.482, 8.61], [2.94, 5.744, 4.67], [1.009, 7.37, 4.374], [8.688, 1.204, 6.218], [0.836, 4.356, 4.107], [9.995, 9.477, 7.349], [7.871, 4.522, 1.893], [2.18, 2.214, 2.583], [5.084, 5.899, 1.259], [9.01, 8.785, 5.131], [1.589, 3.038, 9.278], [0.604, 7.232, 7.162], [2.053, 8.265, 0.368], [0.838, 0.409, 0.533], [2.276, 1.27, 5.944], [2.651, 5.996, 7.229], [10.209, 9.183, 2.774], [5.334, 0.235, 2.013], [3.409, 3.749, 0.891], [7.985, 9.818, 1.218], [8.927, 6.394, 8.267], [0.328, 1.201, 7.709], [2.971, 3.599, 6.332], [10.289, 2.562, 1.359], [4.023, 4.092, 8.609], [1.553, 9.104, 8.769], [9.895, 7.918, 0.392], [7.607, 6.397, 10.585], [8.872, 1.103, 10.262], [6.015, 5.721, 8.043], [5.798, 2.871, 1.834], [9.613, 6.385, 5.447], [4.143, 9.57, 10.459], [8.175, 9.22, 9.112], [2.625, 6.561, 2.176], [5.967, 1.498, 10.207], [6.238, 4.214, 10.176], [8.562, 3.61, 4.315], [4.731, 8.12, 2.978], [2.373, 9.415, 3.029], [7.389, 7.881, 6.817], [5.656, 3.812, 5.791], [8.673, 3.881, 9.869], [3.218, 1.226, 0.486], [10.42, 1.177, 3.573], [5.156, 9.314, 7.925], [0.869, 5.957, 9.852], [6.229, 5.455, 3.606], [6.01, 9.545, 4.867], [0.575, 10.124, 5.192], [8.1, 10.589, 3.561], [3.848, 0.89, 3.861], [4.22, 3.373, 3.589], [7.634, 3.595, 7.542]], "Zr": [[9.024, 0.377, 8.399], [0.79, 6.619, 1.053], [4.511, 5.194, 6.791], [4.099, 7.764, 1.023], [1.97, 7.082, 8.768], [5.022, 0.451, 8.889], [3.1, 7.879, 4.238], [9.473, 0.581, 1.684], [1.831, 0.446, 3.85], [6.468, 9.439, 2.788], [7.44, 2.624, 0.346], [4.153, 2.208, 5.376], [2.602, 4.57, 3.003], [9.83, 3.946, 2.826], [1.563, 10.131, 6.983]]}}, "run_times": ["melt and quench on the learned potential PET-MAD-S 1.6 (with VASP's single points, to correct its pressure), 6 runs (96 to 103 atoms): 7,129 to 8,699 s each on 4 vCPUs (AMD EPYC).", "r²SCAN+rVV10 relaxation in VASP, 6 runs (96 to 103 atoms): 527 to 1,075 s each on 16 vCPUs (AMD EPYC, Intel Xeon).", "r²SCAN response to a field in VASP, 4 runs (96 to 99 atoms): 1,269 to 3,172 s each on 16 vCPUs (AMD EPYC, Intel Xeon).", "r²SCAN+rVV10 force constants in VASP, 4 runs (96 to 99 atoms): 494 to 637 s each on 16 vCPUs (AMD EPYC, Intel Xeon).", "r²SCAN+rVV10 elastic constants in VASP, 6 runs (96 to 103 atoms): 1,058 to 2,131 s each on 16 vCPUs (AMD EPYC, Intel Xeon).", "HSE06 levels in VASP, 4 runs (96 to 99 atoms): 171 to 332 s each on 16 vCPUs (AMD EPYC, Intel Xeon).", "r²SCAN optical spectrum in VASP, 4 runs (96 to 99 atoms): 938 to 1,272 s each on 16 vCPUs (AMD EPYC).", "r²SCAN response to a field in VASP (again, by damped steps, as the Born charges had missed their sum rule) (99 atoms): 8,386 s on 16 vCPUs (AMD EPYC)."]}